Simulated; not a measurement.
{"title": "Selective deposition: binding and first reactions of Ru(acac)₂(CO)₂ [bis(acetylacetonato)dicarbonylruthenium] on amorphous SiO₂ with 4.1 OH per nm²", "notation": "A star marks what is bound to the surface. acac is acetylacetonato and CO is carbonyl.", "series": [{"series": "Selective deposition: Ru(acac)₂(CO)₂ [bis(acetylacetonato)dicarbonylruthenium] on each surface", "what_changes": "the surface"}, {"series": "Selective deposition: each precursor on amorphous SiO₂ with 4.1 OH per nm²", "what_changes": "the precursor"}], "method": {"slab": "The slab was cut from a glass that the learned potential PET-MAD-S 1.6 quenched from the melt, and that r²SCAN+rVV10 relaxed to zero stress. Its lower part is held, and the cut bonds there are capped with H or OH. That potential chose which silanols to condense, and annealed the top, and r²SCAN+rVV10 then chose among several forms. For this record DFT relaxed all but the 34 held atoms of the slab's 101 (Si₂₉H₁₂O₆₀), in a periodic cell of 12.05 by 12.04 Å at 91° (1.45 nm²) that is 32.5 Å high.", "dft": "Plane-wave PAW DFT, with a cutoff of 540 eV (around which the plane waves fade out), the Γ point alone, Gaussian smearing of 0.01 eV and a dipole correction. Each gas is one molecule in a box, at the same cutoff. Structures were converged on r²SCAN+rVV10's own forces, to 0.03 eV/Å unless a doubt says otherwise, by our optimiser, in which a learned potential only chooses the next point. Each energy is then a single point with a search for lower electronic states, magnetic ones included. The values in HSE06-D3(BJ), optB88-vdW, rev-vdW-DF2 and ωB97M-V are such single points on r²SCAN+rVV10's structures, and not those methods' own minima or saddles.", "search_for_poses": "Poses of the whole molecule were proposed by the learned potential PET-MAD-S 1.6.0 and another learned potential, from 240 starts and by brief heating. DFT relaxed 6 of the lowest. The bound state is the lowest that stayed whole, of those and of the reactions' own starts, and a lower one may exist.", "search_for_reactions": "The sorts of reaction were chosen by rule, from the molecule's groups and the face's sites. Each was searched with the potential PET-MAD (PET-MAD-S 1.6, learned from r²SCAN without spin), with D3(BJ) added, from many docked starts at a few sites of each kind and from the lowest poses, by climbing from half-made bonds and by driving them. A second search with a learned potential proposed further paths. DFT followed the likeliest paths of the likeliest sorts, going by their tops and by how firmly their products are held. A product is its own path's, and a lower one may lie at another site. A saddle has a negative curvature in DFT, and was followed down on both sides. No barrier was searched for between the gas, the bound state and a path's own start. A lower path, or another reaction altogether, may exist.", "warnings": "The optimiser's points go through the program's interface for dynamics, which can warn of a trajectory's energy whenever the search jumps to an unrelated structure. A real change of electronic state at a given structure shows against its single point, and is then listed as a doubt.", "states": "All of these are r²SCAN+rVV10's, unless a key names another method. An atom's number is its place in the cell, and a bonded neighbour is any atom within about 1.3 times the sum of the covalent radii, which at a saddle can be a mere contact. Energies count from the surface before the step, with any arriving gas far away. An imaginary wavenumber is from DFT's curvature along a direction that the optimiser's model gave, so its size is a lower limit. A slab's gap and edges are those of the whole thin slab at its k-points, surface states and underside included, so they aren't the material's own. Where a molecule has no bound empty level, its LUMO is a state of its box. The dipole is the whole cell's, and is positive where its positive end is on top. Lists of vibrations hold the other atoms still, and so can give a smaller imaginary one. Positions are those of the molecule and the atoms that hold it, with the vacuum along +z."}, "known_errors": ["This method's transition states missed our check against measurements: r²SCAN+rVV10 put 18 of 19, mostly of small molecules on silicon and metals, lower against the gas than experiments do, and was off by 0.38 eV on average (76% of their mean size, or 3.7 decades in a rate at 250 °C), and rev-vdW-DF2 by 0.30 eV (59%). A second check judged r²SCAN+rVV10's mean errors by pass marks that we fixed beforehand. Its measurements are mostly of small molecules, and its desorptions mostly of weakly bound ones, near 200 K. The 55 free-energy barriers to desorption from metals were 22% off, mostly too high, which passes, but is no better than guessing one value for all (rev-vdW-DF2 was 30% off, mostly too low, and misses). Without Au and Ag r²SCAN+rVV10's error is 32%, which would miss. The 31 on bare oxides and graphite were 18% off, which passes (rev-vdW-DF2 was 29% off, and misses). The 20 prefactors of desorption were 1.5 decades off, mostly too high, which only just passes, but is no better than guessing one value for all. The 16 free-energy barriers to a first reaction on metals were 26% off, mostly too low, which misses (rev-vdW-DF2 was 26% off, mostly too low, and misses). The 14 free-energy barriers to a layer's decomposition on metals were 51% off, mostly too high, which misses, and is no better than guessing one value for all (rev-vdW-DF2 was 50% off, and misses). The worst was four times too high, in a perfect layer that left its fragments no free site, and 3 more layers gave no value. The 10 chances that a precursor reacts at a collision were 4.2 decades off, too high in 8, which misses, and is no better than guessing one value for all (rev-vdW-DF2 was 4.0 decades off, too high in 8, and misses). About half of those references are our estimates from the dose that saturates a face, whereas the calculation is for its best site. The 12 chances that H₂ or CH₄ reacts at a collision with a metal were 1.6 decades off, too high in 12, which passes (rev-vdW-DF2 was 1.0 decades off, too high in 10, and passes). The 43 full layers' densities were 27% off, which misses. On metals the outcome was right for 42 of 43 molecules that react on heating, and 18 of 27 that leave whole, which misses. Another 5 of its slowest cases hadn't ended. No rate was checked for a precursor of Mo, Ru or Hf, on a native oxide, or for any precursor on a layer.", "In r²SCAN+rVV10, 39 bound states moved by 0.02 eV on average (1% of the binding), and by 0.2 eV at most. The tops of 34 fastest reactions moved by 0.11 eV (11% of the barrier): four were lower by 0.1 to 0.5 eV, and three were higher, the worst by 0.8 and 1.2 eV. Once a slower reaction's top fell by 0.5 eV, which made it the fastest. Both searches share their potentials and their rules for sites, so they can miss the same path.", "Outside the rates, energies are electronic ones, extrapolated to no smearing, with no zero-point, thermal or entropy terms and no spin–orbit coupling. They hold for this slab and coverage, and the slab's size wasn't varied for this case.", "The face is one ideal slab, without steps, defects or impurities other than any that its description names, and it carries one such molecule in each cell.", "These are calculated steps on ideal slabs, and no forecast of whether or where a film grows, even where the methods agree. A rule that we built on such steps called 22 of 50 published cases of selective deposition rightly (44%), where always saying “no selectivity” gets 25.", "The SiO₂ slab isn't in its lowest form. The values here count from the slab as it was prepared, unless they say otherwise."], "doubts": ["This is one patch of 1.5 nm² of one glass, whose sites differ from each other and from other patches'. It has strained small rings, and hollows about 5 Å deep.", "Some of these results are doubtful; see the notes after them."], "binding": {"value": {"quantity": "adsorption energy, which is negative where it binds. With its sign turned it's the barrier to desorption, if none lies in the way of adsorption", "eV": {"r²SCAN+rVV10": -1.33, "HSE06-D3(BJ)": -1.38, "optB88-vdW": -1.55, "rev-vdW-DF2": -1.21, "ωB97M-V": -1.39}, "agreement": "The slab's 5 methods with dispersion agree on the sign, and span 0.34 eV, or 26% of r²SCAN+rVV10's value."}, "relaxed_poses_above_the_lowest_in_r²SCAN+rVV10_eV": "0.00, 0.04, 0.13, 0.13, 0.23, 0.41. These are the relaxations' own energies, before any search for a lower magnetic state.", "held_by": "2 hydrogen bonds between its O and the face's H", "shortest_distances_Å": {"its O to the face's H": 1.76}, "states": {"the surface alone": {"bonded_neighbours_Å": {"H93": "O92 0.96", "H101": "O100 0.96"}, "bader_charges_e": {"H93": 0.61, "H101": 0.62}, "gap_eV": {"r²SCAN+rVV10": 6.22, "HSE06-D3(BJ)": 7.34}, "band_edges_from_the_vacuum_eV": {"r²SCAN+rVV10": {"highest_filled": -8.15, "lowest_empty": -1.93}, "HSE06-D3(BJ)": {"highest_filled": -9.09, "lowest_empty": -1.75}}, "dipole_e_Å": -0.49}, "the free molecule": {"bonded_neighbours_Å": {"Ru102": "C133 1.86, C131 1.86, O119 2.05, O109 2.05, O123 2.06, O105 2.06", "O105": "C104 1.27, Ru102 2.06", "O123": "C121 1.27, Ru102 2.06"}, "bader_charges_e": {"Ru102": 1.44, "O105": -1.18, "O123": -1.18}, "homo_lumo_gap_eV": {"r²SCAN+rVV10": 3.42, "HSE06-D3(BJ)": 4.34}}, "the bound molecule": {"bonded_neighbours_Å": {"H93": "O92 0.98", "H101": "O100 0.99", "Ru102": "C131 1.85, C133 1.86, O119 2.05, O109 2.05, O105 2.08, O123 2.08", "O105": "C104 1.29, Ru102 2.08", "O123": "C121 1.29, Ru102 2.08"}, "bader_charges_e": {"H93": 0.66, "H101": 0.67, "Ru102": 1.43, "O105": -1.21, "O123": -1.2, "sum over the atoms from the gas": 0.08}, "gap_eV": {"r²SCAN+rVV10": 3.33, "HSE06-D3(BJ)": 4.28}, "dipole_e_Å": -0.46}}, "vibrations": {"method": "r²SCAN+rVV10, harmonic, with imaginary wavenumbers written as negative", "moving_atoms": "C12H16O6Ru", "zero_point_energy_less_the_reactants_eV": 0.06, "wavenumbers_per_cm": [3378, 3202, 3197, 3189, 3163, 3151, 3148, 3142, 3102, 3099, 3094, 3087, 3033, 3032, 3027, 3021, 2100, 2035, 1595, 1579, 1561, 1548, 1487, 1482, 1471, 1470, 1463, 1461, 1457, 1454, 1428, 1414, 1383, 1383, 1381, 1378, 1299, 1288, 1230, 1216, 1061, 1051, 1047, 1046, 1045, 1040, 1032, 1031, 984, 974, 959, 951, 948, 939, 820, 811, 730, 699, 693, 680, 671, 661, 660, 631, 603, 591, 565, 559, 556, 532, 508, 493, 467, 449, 436, 425, 314, 311, 268, 265, 257, 242, 224, 205, 202, 198, 193, 171, 158, 152, 113, 93, 88, 81, 78, 75, 72, 66, 59, 50, 44, 37, 31, 22, 17]}, "positions_Å": "O92 11.22 0.77 15.82; H93 10.98 1.18 16.67; O100 11.10 5.26 15.90; H101 11.79 4.72 16.35; Ru102 12.19 2.99 19.13; C103 13.97 3.47 15.21; C104 13.66 2.87 16.54; O105 12.71 3.46 17.17; C106 14.34 1.73 16.95; C107 14.05 0.94 18.07; C108 14.70 -0.40 18.20; O109 13.25 1.24 19.02; H110 14.22 4.53 15.33; H111 13.06 3.42 14.61; H112 14.77 2.97 14.69; H113 15.10 1.35 16.28; H114 13.95 -1.17 18.02; H115 15.51 -0.53 17.49; H116 15.06 -0.54 19.22; C117 9.12 6.00 18.85; C118 9.76 4.65 18.86; O119 11.03 4.67 19.01; C120 8.96 3.50 18.73; C121 9.40 2.21 18.46; C122 8.43 1.09 18.34; O123 10.64 1.88 18.30; H124 8.08 5.97 18.55; H125 9.19 6.44 19.85; H126 9.68 6.66 18.18; H127 7.89 3.66 18.74; H128 8.65 0.49 17.45; H129 8.57 0.43 19.20; H130 7.40 1.43 18.30; C131 13.63 3.94 19.81; O132 14.52 4.54 20.22; C133 11.64 2.59 20.85; O134 11.30 2.33 21.92"}, "reactions": [{"sort": "exchange of its acac with the face's O–H", "equation": "O–H* + Ru(acac)₂(CO)₂ → O–Ru(acac)(CO)₂* + Hacac", "outcome": "All the structures that it had calculated, on any proposed path, were then linked to their near neighbours. The top that is given is the highest structure on the lowest such chain from the whole molecule to a product of this sort, perhaps at another site. That product is the one given on the surface. Any doubts or notes on a saddle or a path are the first search's. The product has a lower form, which DFT relaxed from another start, and the way to it wasn't calculated. The by-product was then taken away and the rest relaxed by DFT, with no saddle for its leaving searched for.", "doubts": ["Its top is the highest structure on the lowest way through all that DFT's search calculated, and may be no true saddle.", "Its rate, and any one energy for its whole equation, let the by-product leave as the product takes its settled form, which has more bonds to the face. No barrier to that was searched for, so the rate is an upper limit.", "Some of these results are doubtful; see the notes after them."], "values": [{"quantity": "barrier, from the bound molecule to the approximate top", "eV": {"r²SCAN+rVV10": 1.12, "HSE06-D3(BJ)": 0.98, "optB88-vdW": 1.03, "rev-vdW-DF2": 1.08, "ωB97M-V": 1.16}, "agreement": "The slab's 5 methods with dispersion span 0.18 eV, or 16% of r²SCAN+rVV10's value."}, {"quantity": "energy of the approximate top, from the reactants apart", "eV": {"r²SCAN+rVV10": -0.21, "HSE06-D3(BJ)": -0.4, "optB88-vdW": -0.52, "rev-vdW-DF2": -0.13, "ωB97M-V": -0.23}, "agreement": "The slab's 5 methods with dispersion agree on the sign, and span 0.39 eV, or 186% of r²SCAN+rVV10's value."}, {"quantity": "reaction energy with all the products on the surface, from the reactants apart", "eV": {"r²SCAN+rVV10": -0.85, "HSE06-D3(BJ)": -0.96, "optB88-vdW": -1.13, "rev-vdW-DF2": -0.74, "ωB97M-V": -0.92}, "agreement": "The slab's 5 methods with dispersion agree on the sign, and span 0.39 eV, or 46% of r²SCAN+rVV10's value."}, {"quantity": "reaction energy with the by-product in the gas, from the reactants apart", "eV": {"r²SCAN+rVV10": 1.1, "HSE06-D3(BJ)": 0.95, "optB88-vdW": 0.97, "rev-vdW-DF2": 1.07, "ωB97M-V": 1.11}, "agreement": "The slab's 5 methods with dispersion agree on the sign, and span 0.16 eV, or 15% of r²SCAN+rVV10's value."}, {"quantity": "the same, with the product in its settled form", "eV": {"r²SCAN+rVV10": 0.19, "HSE06-D3(BJ)": 0.15, "optB88-vdW": 0.15, "rev-vdW-DF2": 0.26, "ωB97M-V": 0.14}, "agreement": "The slab's 5 methods with dispersion agree on the sign, and span 0.12 eV, or 63% of r²SCAN+rVV10's value."}, {"quantity": "desorption energy of the by-product, which includes the surface's relaxation afterwards, with no barrier searched for", "eV": {"r²SCAN+rVV10": 1.95, "HSE06-D3(BJ)": 1.91, "optB88-vdW": 2.09, "rev-vdW-DF2": 1.81, "ωB97M-V": 2.03}, "agreement": "The slab's 5 methods with dispersion agree on the sign, and span 0.28 eV, or 14% of r²SCAN+rVV10's value."}], "notes": ["HSE06-D3(BJ)'s values are less sure, since the program warned of saddle 1, the approximate top and the product without its by-product (dispersion reference change)."], "states": [{"state": "the approximate top", "lengths_Å": {"H101–O105": 1.41, "Ru102–O100": 2.68, "O100–H101": 1.04, "Ru102–O105": 2.91, "Ru102–O109": 2.06}, "bonded_neighbours_Å": {"O100": "H101 1.04, Si79 1.62", "H101": "O100 1.04", "Ru102": "C133 1.79, C131 1.87, O119 2.03, O109 2.06, O123 2.07", "O105": "C104 1.28", "O109": "C107 1.28, Ru102 2.06"}, "bader_charges_e": {"O100": -1.51, "H101": 0.66, "Ru102": 1.37, "O105": -1.25, "O109": -1.17}, "gap_eV": {"r²SCAN+rVV10": 2.85, "HSE06-D3(BJ)": 3.83}, "dipole_e_Å": -0.26}, {"state": "the settled product", "bonded_neighbours_Å": {"O92": "H93 0.97, Si71 1.61", "H93": "O92 0.97", "Ru102": "C133 1.82, C131 1.85, O100 2.04, O119 2.06, O123 2.14, O96 2.21"}, "bader_charges_e": {"O92": -1.46, "H93": 0.63, "Ru102": 1.4}, "gap_eV": {"r²SCAN+rVV10": 3.18, "HSE06-D3(BJ)": 4.24}, "dipole_e_Å": 0.04}, {"state": "the products together on the surface", "bonded_neighbours_Å": {"O100": "Si79 1.60, Ru102 2.10", "H101": "O105 1.04", "Ru102": "C133 1.85, C131 1.87, O119 2.05, O123 2.07, O109 2.07, O100 2.10", "O105": "H101 1.04, C104 1.31", "O109": "C107 1.26, Ru102 2.07"}, "bader_charges_e": {"O100": -1.49, "H101": 0.66, "Ru102": 1.44, "O105": -1.24, "O109": -1.18}, "gap_eV": {"r²SCAN+rVV10": 3.39, "HSE06-D3(BJ)": 4.39}, "dipole_e_Å": -0.12}, {"state": "the product without its by-product", "bonded_neighbours_Å": {"O100": "Si79 1.61, Ru102 1.99", "Ru102": "C133 1.86, C131 1.87, O100 1.99, O119 2.00, O123 2.08"}, "bader_charges_e": {"O100": -1.43, "Ru102": 1.36}, "gap_eV": {"r²SCAN+rVV10": 2.22, "HSE06-D3(BJ)": 3.37}, "dipole_e_Å": 0.24}], "vibrations_at_its_top": {"method": "r²SCAN+rVV10, harmonic, with imaginary wavenumbers written as negative", "moving_atoms": "C12H16O6Ru", "zero_point_energy_less_the_reactants_eV": -0.0, "wavenumbers_per_cm": [3258, 3195, 3162, 3146, 3146, 3145, 3142, 3104, 3100, 3099, 3095, 3030, 3030, 3026, 3025, 2210, 2106, 2041, 1595, 1570, 1555, 1548, 1491, 1478, 1472, 1468, 1467, 1464, 1455, 1446, 1429, 1416, 1389, 1377, 1374, 1368, 1293, 1267, 1238, 1221, 1212, 1054, 1049, 1048, 1044, 1040, 1033, 1030, 1027, 1019, 1001, 962, 947, 942, 908, 811, 799, 754, 701, 688, 677, 663, 654, 640, 596, 578, 571, 562, 558, 528, 501, 479, 456, 432, 422, 415, 307, 287, 272, 262, 245, 233, 219, 196, 177, 157, 151, 141, 125, 108, 105, 103, 96, 89, 85, 82, 73, 67, 62, 58, 47, 25, 22, 16, -62]}, "positions_Å": {"the approximate top": "Si79 11.20 6.58 14.84; O92 11.30 0.90 15.77; H93 11.72 1.78 15.92; O100 11.13 5.29 15.82; H101 11.78 4.48 15.78; Ru102 11.92 4.98 18.36; C103 14.50 2.15 15.36; C104 13.83 3.41 15.84; O105 12.56 3.33 16.04; C106 14.63 4.53 16.04; C107 14.49 5.68 16.85; C108 15.60 6.69 16.76; O109 13.61 5.97 17.72; H110 15.28 2.37 14.63; H111 13.78 1.45 14.95; H112 15.00 1.68 16.21; H113 15.60 4.47 15.57; H114 15.20 7.69 16.95; H115 16.33 6.49 17.55; H116 16.11 6.67 15.81; C117 8.85 2.07 19.09; C118 10.23 2.64 18.95; O119 10.24 3.88 18.62; C120 11.34 1.83 19.16; C121 12.68 2.17 18.95; C122 13.72 1.09 19.07; O123 13.11 3.31 18.62; H124 8.30 2.65 19.84; H125 8.31 2.19 18.15; H126 8.87 1.02 19.37; H127 11.14 0.80 19.42; H128 13.51 0.42 19.91; H129 13.69 0.48 18.16; H130 14.71 1.53 19.17; C131 10.90 6.54 18.19; O132 10.26 7.48 18.14; C133 12.18 5.37 20.09; O134 12.32 5.61 21.20", "the product without its by-product": "Si79 11.25 6.50 14.91; O92 11.31 0.89 15.74; H93 11.53 1.79 16.00; O100 11.37 5.24 15.89; Ru102 11.19 5.27 17.88; C117 7.33 3.96 19.07; C118 8.79 3.87 18.73; O119 9.25 4.98 18.24; C120 9.51 2.72 18.98; C121 10.79 2.42 18.48; C122 11.34 1.05 18.74; O123 11.50 3.21 17.78; H124 7.22 4.50 20.01; H125 6.81 4.52 18.30; H126 6.89 2.97 19.15; H127 8.98 1.92 19.48; H128 11.31 0.85 19.81; H129 10.72 0.29 18.25; H130 12.35 0.96 18.36; C131 10.98 7.12 18.06; O132 10.82 8.23 18.26; C133 11.59 5.20 19.70; O134 11.92 5.19 20.80"}, "notes_on_the_results": {"doubts": ["In saddle 1 the molecule comes within 2.6 Å of its periodic image, so the values are those of a crowded layer.", "At saddle 1 none of the step's own bonds is clearly forming or breaking: each is either well beyond a bond's length or little changed by the unstable mode, in which O105 moves most. So it's either a very loose saddle or that of another motion on the way, such as a group's turning. Values that rest on it are this path's, and a better path may lie lower."]}}, {"sort": "loss of its CO to the gas", "equation": "Ru(acac)₂(CO)₂ → Ru(acac)₂(CO)* + CO", "reacting_bonds": {"where_the_path's_search_began": "at an OH bonded to one Si", "bonds_to_form": ["Ru102–O100"], "bonds_to_break": ["Ru102–C131"]}, "outcome": "One saddle was found on the path.", "values": [{"quantity": "barrier, from the bound molecule to the highest saddle", "eV": {"r²SCAN+rVV10": 2.14, "HSE06-D3(BJ)": 1.92, "optB88-vdW": 2.02, "rev-vdW-DF2": 2.13, "ωB97M-V": 1.75}, "agreement": "The slab's 5 methods with dispersion span 0.39 eV, or 18% of r²SCAN+rVV10's value."}, {"quantity": "energy of the highest saddle, from the reactants apart", "eV": {"r²SCAN+rVV10": 0.81, "HSE06-D3(BJ)": 0.53, "optB88-vdW": 0.47, "rev-vdW-DF2": 0.91, "ωB97M-V": 0.36}, "agreement": "The slab's 5 methods with dispersion agree on the sign, and span 0.55 eV, or 68% of r²SCAN+rVV10's value."}, {"quantity": "reaction energy with all the products on the surface, from the reactants apart", "eV": {"r²SCAN+rVV10": 0.22, "HSE06-D3(BJ)": -0.06, "optB88-vdW": -0.11, "rev-vdW-DF2": 0.38, "ωB97M-V": -0.33}, "agreement": "The slab's 5 methods with dispersion disagree on the sign, and span 0.71 eV, or 323% of r²SCAN+rVV10's value."}, {"quantity": "reaction energy with the by-product in the gas, from the reactants apart", "eV": {"r²SCAN+rVV10": 0.46, "HSE06-D3(BJ)": 0.21, "optB88-vdW": 0.18, "rev-vdW-DF2": 0.59, "ωB97M-V": -0.11}, "agreement": "The slab's 5 methods with dispersion disagree on the sign, and span 0.70 eV, or 152% of r²SCAN+rVV10's value."}, {"quantity": "desorption energy of the by-product, which includes the surface's relaxation afterwards, with no barrier searched for", "eV": {"r²SCAN+rVV10": 0.24, "HSE06-D3(BJ)": 0.27, "optB88-vdW": 0.29, "rev-vdW-DF2": 0.21, "ωB97M-V": 0.22}, "agreement": "The slab's 5 methods with dispersion agree on the sign, and span 0.08 eV, or 33% of r²SCAN+rVV10's value."}], "notes": ["HSE06-D3(BJ)'s values are less sure, since the program warned of the saddle (dispersion reference change)."], "states": [{"state": "the saddle", "is": "a saddle", "energy_eV": 0.81, "lengths_Å": {"Ru102–O100": 2.78, "Ru102–C131": 2.89}, "angles_deg": {"C131–Ru102–O100": 64}, "imaginary_wavenumber_per_cm": 117, "bonded_neighbours_Å": {"O100": "H101 0.98, Si79 1.63", "Ru102": "C133 1.82, O123 1.97, O119 2.02, O109 2.05, O105 2.14", "C131": "O132 1.13"}, "bader_charges_e": {"O100": -1.5, "Ru102": 1.37, "C131": 1.17}, "gap_eV": {"r²SCAN+rVV10": 2.34, "HSE06-D3(BJ)": 3.74}, "dipole_e_Å": -0.53}, {"state": "the path's end", "is": "a minimum", "energy_eV": 0.22, "lengths_Å": {"Ru102–O100": 2.15, "Ru102–C131": 6.32}, "bonded_neighbours_Å": {"O100": "H101 0.97, Si79 1.66, Ru102 2.15", "Ru102": "C133 1.82, O123 2.00, O119 2.04, O109 2.04, O105 2.10, O100 2.15", "C131": "O132 1.12"}, "bader_charges_e": {"O100": -1.41, "Ru102": 1.4, "C131": 1.2}, "gap_eV": {"r²SCAN+rVV10": 2.65, "HSE06-D3(BJ)": 3.85}, "dipole_e_Å": -0.44}, {"state": "the surface after the step", "is": "a minimum", "lengths_Å": {"Ru102–O100": 2.15}, "bonded_neighbours_Å": {"O100": "H101 0.97, Si79 1.66, Ru102 2.15", "Ru102": "C133 1.82, O123 2.00, O119 2.04, O109 2.05, O105 2.10, O100 2.15"}, "bader_charges_e": {"O100": -1.41, "Ru102": 1.4}, "gap_eV": {"r²SCAN+rVV10": 2.62, "HSE06-D3(BJ)": 3.82}, "band_edges_from_the_vacuum_eV": {"r²SCAN+rVV10": {"highest_filled": -4.89, "lowest_empty": -2.26}, "HSE06-D3(BJ)": {"highest_filled": -5.72, "lowest_empty": -1.9}}, "dipole_e_Å": -0.58}]}], "rates": {"about": "Rates are by transition-state theory, from each named method's energies on r²SCAN+rVV10's structures, with a value for each temperature. The spread is the range of the methods' logarithms. rev-vdW-DF2 and optB88-vdW are close kin, so their agreement shows little. Gases are ideal, with their translation, rigid rotation, symmetry number and spin. Calculated vibrations are r²SCAN+rVV10's harmonic ones, of the whole molecule and of the surface's light atoms that it engages. A small imaginary one counts as real, and any under 50 cm⁻¹ is raised to that. Estimated vibrations come from a rule of ours, which turns a gas's rigid motions into soft vibrations and is fitted to calculated ones, so their prefactors are only typical ones. On 919 calculated states, most of them outside that fit, it misses the free energy's thermal part by 12% on average (about 13-fold in a rate at 280 °C), and by far more with bulky ligands, so it's shifted to match a like calculated state where there is one. Every site is taken to cover 0.2 nm², to match the calculated one, to ignore its neighbours and to trap each molecule that strikes it while it's empty. Desorption follows from that by detailed balance. “At once” marks a constant over kT/h, about 10¹³ s⁻¹, where this theory fails and no spread is given. A reaction's rate is how fast an unreacted site is converted for good, if that were its only reaction. A product can fall back until its by-product leaves, or until a further step uses it up, which is assumed to take a second. Only the time that a site spends unreacted is counted, so a rate can exceed that step's. The rate includes the wait for a molecule, so it can't exceed the collisions, and methods that all reach that limit may still differ on the barrier. Tunnelling, other conformers and a weakly bound molecule's free gliding are left out, so the spread isn't the whole error. These are single steps on an ideal face, and not rates of growth.", "celsius": [150, 250, 350, 450], "gas_pressure_Pa": 10, "log10_collisions_with_a_site_per_second": [4.1, 4.1, 4.0, 4.0], "the_whole_molecule": {"vibrations": "calculated", "entropy_of_adsorption_J_per_mol_K_at_250_C_and_1_bar": -242, "desorption": {"log10_prefactor_per_second_at_250_C": 20.5, "arrhenius_activation_energy_eV_at_250_C": {"r²SCAN+rVV10": 1.24, "rev-vdW-DF2": 1.12, "optB88-vdW": 1.46, "HSE06-D3(BJ)": 1.29, "ωB97M-V": 1.3}, "log10_rate_constant_per_second": {"r²SCAN+rVV10": [5.7, 8.6, 10.5, 11.8], "rev-vdW-DF2": [7.1, 9.7, 11.4, 12.6], "optB88-vdW": [3.1, 6.4, 8.7, 10.3], "HSE06-D3(BJ)": [5.1, 8.1, 10.0, 11.5], "ωB97M-V": [5.0, 8.0, 10.0, 11.4], "spread": [4.0, 3.3, 2.7, 2.3]}}, "log10_share_of_sites_taken_if_it_did_not_react": {"r²SCAN+rVV10": [-1.6, -4.5, -6.4, -7.8], "rev-vdW-DF2": [-3.0, -5.6, -7.4, -8.6], "optB88-vdW": [0.0, -2.3, -4.6, -6.3], "HSE06-D3(BJ)": [-1.0, -4.0, -6.0, -7.4], "ωB97M-V": [-0.9, -3.9, -5.9, -7.4], "spread": [3.0, 3.3, 2.8, 2.3]}}, "reactions": [{"equation": "O–H* + Ru(acac)₂(CO)₂ → O–Ru(acac)(CO)₂* + Hacac", "note": "An approximate top stands in for its transition state, so its rate is rough.", "vibrations": "calculated", "over_its_transition_state_from_the_bound_molecule": {"log10_prefactor_per_second_at_250_C": 12.5, "arrhenius_activation_energy_eV_at_250_C": {"r²SCAN+rVV10": 1.07, "rev-vdW-DF2": 1.03, "optB88-vdW": 0.98, "HSE06-D3(BJ)": 0.93, "ωB97M-V": 1.11}, "log10_rate_constant_per_second": {"r²SCAN+rVV10": [-0.2, 2.2, 3.9, 5.1], "rev-vdW-DF2": [0.3, 2.6, 4.2, 5.4], "optB88-vdW": [0.9, 3.1, 4.6, 5.7], "HSE06-D3(BJ)": [1.5, 3.6, 5.0, 6.0], "ωB97M-V": [-0.7, 1.8, 3.6, 4.8], "spread": [2.2, 1.8, 1.4, 1.2]}}, "log10_reverse_rate_constant_per_second": {"r²SCAN+rVV10": [5.5, 6.9, 7.9, 8.6], "rev-vdW-DF2": [6.0, 7.3, 8.2, 8.9], "optB88-vdW": [6.0, 7.3, 8.2, 8.9], "HSE06-D3(BJ)": [6.5, 7.7, 8.6, 9.2], "ωB97M-V": [5.0, 6.5, 7.5, 8.2], "spread": [1.5, 1.2, 1.1, 1.0]}, "log10_chance_that_a_colliding_molecule_reacts_before_it_leaves": {"r²SCAN+rVV10": [-5.9, -6.3, -6.6, -6.7], "rev-vdW-DF2": [-6.8, -7.0, -7.2, -7.3], "optB88-vdW": [-3.0, -3.4, -4.1, -4.6], "HSE06-D3(BJ)": [-3.7, -4.5, -5.0, -5.4], "ωB97M-V": [-5.7, -6.1, -6.4, -6.6], "spread": [3.8, 3.6, 3.1, 2.7]}, "log10_rate_per_site_per_second_if_it_were_the_only_reaction": {"r²SCAN+rVV10": [-1.8, -2.2, -2.5, -2.7], "rev-vdW-DF2": [-2.7, -3.0, -3.1, -3.2], "optB88-vdW": [0.0, 0.7, 0.0, -0.6], "HSE06-D3(BJ)": [0.3, -0.4, -1.0, -1.4], "ωB97M-V": [-1.6, -2.0, -2.4, -2.6], "spread": [3.0, 3.7, 3.1, 2.6]}}, {"equation": "Ru(acac)₂(CO)₂ → Ru(acac)₂(CO)* + CO", "vibrations": "calculated and estimated", "over_its_transition_state_from_the_bound_molecule": {"log10_prefactor_per_second_at_250_C": 12.8, "log10_rate_constant_per_second": {"r²SCAN+rVV10": [-12.3, -7.5, -4.2, -1.9], "rev-vdW-DF2": [-12.1, -7.4, -4.1, -1.8], "optB88-vdW": [-10.8, -6.3, -3.2, -1.0], "HSE06-D3(BJ)": [-9.6, -5.3, -2.4, -0.3], "ωB97M-V": [-7.6, -3.7, -1.1, 0.9], "spread": [4.7, 3.8, 3.1, 2.8]}}, "log10_rate_per_site_per_second_if_it_were_the_only_reaction": {"r²SCAN+rVV10": [-13.9, -12.0, -10.6, -9.7], "rev-vdW-DF2": [-15.1, -12.9, -11.5, -10.4], "optB88-vdW": [-10.9, -8.6, -7.9, -7.3], "HSE06-D3(BJ)": [-10.6, -9.3, -8.4, -7.8], "ωB97M-V": [-8.5, -7.6, -7.0, -6.5], "spread": [6.6, 5.3, 4.5, 3.9]}}]}, "notes_on_the_results": {"doubts": ["D3's coefficients for Ru switch near these structures, by a step of about 0.09 eV for each such atom, so HSE06-D3(BJ)'s values are less sure."]}, "run_times": ["placing of the adsorbate's starts, by geometry alone: 8 s on 4 vCPUs (AMD EPYC).", "relaxations with a learned potential, and not DFT, 2 runs (134 atoms): 2 to 79 s each on one shared H100.", "anneals by molecular dynamics, and relaxations with a learned potential, and not DFT, 4 runs (119 to 134 atoms): 50 to 86 s each on one shared H100.", "search for poses with the learned potential PET-MAD-S 1.6.0 and D3 (134 atoms): 2,129 s on 16 vCPUs (AMD EPYC).", "r²SCAN+rVV10 relaxation, with the learned potential PET-MAD choosing the steps, 21 runs (101 to 134 atoms): 36 to 645 s each on 16 vCPUs (AMD EPYC, Intel Xeon).", "r²SCAN+rVV10 single point, with a search for lower electronic states, 27 runs (101 to 134 atoms): 47 to 434 s each on 16 vCPUs (AMD EPYC, Intel Xeon).", "r²SCAN+rVV10 relaxation of a molecule in the DFT code, with the learned potential PET-MAD choosing the steps (33 atoms): 293 s on 16 vCPUs (AMD EPYC).", "r²SCAN+rVV10 single point of a molecule in the DFT code, with a search for lower electronic states (33 atoms): 55 s on 16 vCPUs (AMD EPYC).", "search for the step's paths with the learned potential PET-MAD and D3(BJ), 2 runs (134 atoms): 5,502 to 5,518 s each on 16 vCPUs (AMD EPYC).", "first guesses at the step's saddles with the learned potential PET-MAD and D3(BJ), 2 runs (134 atoms): 553 to 718 s each on 16 vCPUs (AMD EPYC).", "searches for saddles and their ends with a learned potential, and not DFT, 6 runs (134 atoms): 42 to 504 s each on one shared H100.", "turning groups about their bonds, with no energies, 2 runs: 2 s each on 4 vCPUs (AMD EPYC).", "checks of the proposed structures with the learned potential PET-MAD and D3(BJ), 2 runs (134 atoms): 219 to 664 s each on 8 vCPUs (AMD EPYC).", "r²SCAN+rVV10 search for saddles and their ends in the DFT code, with the learned potential PET-MAD choosing the steps, 2 runs (134 atoms): 1,109 to 1,369 s each on 32 vCPUs (AMD EPYC).", "r²SCAN+rVV10 search for saddles and their ends in the DFT code, with the learned potential PET-MAD choosing the steps, 2 runs (134 atoms): 329 to 411 s each on one H100.", "r²SCAN+rVV10 relaxation of a molecule in the DFT code, with the learned potential PET-MAD choosing the steps, 3 runs (2 to 15 atoms): 14 to 90 s each on 8 vCPUs (AMD EPYC, Intel Xeon).", "r²SCAN+rVV10 single point of a molecule in the DFT code, with a search for lower electronic states, 3 runs (2 to 15 atoms): 34 to 70 s each on 8 vCPUs (AMD EPYC, Intel Xeon).", "rev-vdW-DF2 single point, with a search for lower electronic states, 7 runs (101 to 134 atoms): 30 to 148 s each on 16 vCPUs (AMD EPYC, Intel Xeon).", "optB88-vdW single point, with a search for lower electronic states, 7 runs (101 to 134 atoms): 29 to 258 s each on 16 vCPUs (AMD EPYC, Intel Xeon).", "HSE06-D3(BJ) single point, with a search for lower electronic states, 6 runs (119 to 134 atoms): 271 to 712 s each on 16 vCPUs (AMD EPYC, Intel Xeon).", "a run of the DFT code that needed more memory, 8 runs (119 to 134 atoms): 434 to 3,105 s each on 16 vCPUs (AMD EPYC, Intel Xeon).", "ωB97M-V single point, with a search for lower electronic states, 5 runs (119 to 134 atoms): 569 to 1,664 s each on 32 vCPUs (AMD EPYC, Intel Xeon).", "rev-vdW-DF2 single point of a molecule in the DFT code, with a search for lower electronic states (33 atoms): 26 s on 16 vCPUs (AMD EPYC).", "optB88-vdW single point of a molecule in the DFT code, with a search for lower electronic states (33 atoms): 89 s on 16 vCPUs (Intel Xeon).", "HSE06-D3(BJ) single point of a molecule in the DFT code, with a search for lower electronic states (33 atoms): 57 s on 16 vCPUs (AMD EPYC).", "ωB97M-V single point of a molecule in the DFT code, with a search for lower electronic states (33 atoms): 780 s on 16 vCPUs (Intel Xeon).", "rev-vdW-DF2 single point of a molecule in the DFT code, with a search for lower electronic states, 3 runs (2 to 15 atoms): 28 to 138 s each on 8 vCPUs (Intel Xeon).", "optB88-vdW single point of a molecule in the DFT code, with a search for lower electronic states, 3 runs (2 to 15 atoms): 30 to 137 s each on 8 vCPUs (Intel Xeon).", "HSE06-D3(BJ) single point of a molecule in the DFT code, with a search for lower electronic states, 3 runs (2 to 15 atoms): 12 to 149 s each on 8 vCPUs (AMD EPYC, Intel Xeon).", "ωB97M-V single point of a molecule in the DFT code, with a search for lower electronic states, 3 runs (2 to 15 atoms): 84 to 303 s each on 8 vCPUs (Intel Xeon).", "HSE06-D3(BJ) single point, with a search for lower electronic states (101 atoms): 13 s on one H200.", "ωB97M-V single point, with a search for lower electronic states (101 atoms): 31 s on one H200.", "rev-vdW-DF2 single points on 5 structures in the DFT code, with a search for lower electronic states (134 atoms): 379 s on 16 vCPUs (Intel Xeon).", "optB88-vdW single points on 5 structures in the DFT code, with a search for lower electronic states (134 atoms): 451 s on 16 vCPUs (Intel Xeon).", "HSE06-D3(BJ) single points on 5 structures in the DFT code, with a search for lower electronic states (134 atoms): 1,034 s on 16 vCPUs (AMD EPYC).", "ωB97M-V single points on 5 structures in the DFT code, with a search for lower electronic states (134 atoms): 8,897 s on 32 vCPUs (Intel Xeon).", "rev-vdW-DF2 single points on 4 structures in the DFT code, with a search for lower electronic states, 2 runs (134 atoms): 173 to 759 s each on 16 vCPUs (AMD EPYC, Intel Xeon).", "optB88-vdW single points on 4 structures in the DFT code, with a search for lower electronic states, 2 runs (134 atoms): 187 to 709 s each on 16 vCPUs (AMD EPYC, Intel Xeon).", "HSE06-D3(BJ) single points on 4 structures in the DFT code, with a search for lower electronic states, 2 runs (134 atoms): 780 to 1,173 s each on 16 vCPUs (AMD EPYC).", "ωB97M-V single points on 4 structures in the DFT code, with a search for lower electronic states, 2 runs (134 atoms): 5,787 to 6,826 s each on 32 vCPUs (Intel Xeon).", "r²SCAN+rVV10 search for saddles and their ends in the DFT code, with the learned potential PET-MAD choosing the steps, 2 runs (134 atoms): 1,378 to 1,603 s each on 16 vCPUs (AMD EPYC).", "r²SCAN+rVV10 force constants by finite differences in the DFT code, 37 runs (33 to 134 atoms): 98 to 2,432 s each on 16 vCPUs (AMD EPYC, Intel Xeon).", "r²SCAN+rVV10 force constants by finite differences in the DFT code (15 atoms): 993 s on 8 vCPUs (Intel Xeon).", "ωB97M-V single point, with a search for lower electronic states (134 atoms): 1,331 s on 16 vCPUs (Intel Xeon)."]}